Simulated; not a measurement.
{"formula": "V2WO6", "space_group": "P4_2/mnm", "property": "vacancy", "of": {"defect": "V vacancy", "charge": 0}, "method": {"name": "r²SCAN+U (U = 1 eV on V and 3 eV on W) supercell, relaxed in a fixed cell", "program": "dft"}, "notes": ["It is in an antiferromagnetic supercell of 90 atoms that repeats every 10.1 Å.", "With a U, the energy of elemental V has a shift that is fitted to measured formation enthalpies.", "In the compound the chemical potential of V is at most its element's, and wherever it is lower, the vacancy costs less by as much.", "Only the neutral defect was calculated, though in a crystal with a gap a charged one may cost less.", "The values leave out spin–orbit coupling.", "The remaining notes are on the crystal's structure and ground state.", "In our tests on oxides, the gap in r²SCAN with a U missed measured ones by 0.5 eV on average, and was about as often too wide as too narrow.", "r²SCAN+U can choose the wrong magnetic order, or give one to a crystal that really has none."], "structure": {"cell": {"a": 4.627, "c": 8.963}, "sites": [["V", "4e", 0, 0, 0.3345], ["W", "2a", 0, 0, 0], ["O", "4f", 0.2924, 0.2924, 0], ["O", "8j", 0.3025, 0.3025, 0.3408]], "relaxed_in": "r²SCAN+U (U = 1 eV on V and 3 eV on W)", "starting_structure": "a measured one from the Crystallography Open Database"}, "values": {"formation_energy_with_its_atom_put_in_its_element_eV": 4.77, "element_as": "V's fitted energy", "change_of_net_moment_muB": 1.0}, "ground_state": {"method": "r²SCAN+U", "program": "dft", "energy_above_hull_meV_per_atom": 0, "magnetic_order": "antiferromagnetic"}, "notes_on_the_results": {"notes": ["Relaxing moves the nearest atoms: 6 O by 0.02 to 0.21 Å outwards.", "The crystal's gap in r²SCAN+U is 0.98 eV, and the vacancy leaves 1.0 empty states in it, about 0.7 eV above the valence band. Further empty levels lie down to about 0.2 eV under the conduction band.", "If V's charge in the crystal is +3, as was assumed, its vacancy leaves three holes. A U can hold them on single atoms, so relaxations were started with them on chosen atoms, and with none chosen. In the lowest, they go mainly to 1 V at 3.0 Å, 1 V at 3.6 Å and 1 V at 5.5 Å from the empty site. The moment within those atoms' spheres is 0.8 to 0.9 μB, against 1.5 in the crystal. Of the four starts, one ended in that state. The start on 1 V at 3.0 Å and 2 V at 3.6 Å ended with them on 1 V at 3.0 Å and 2 V at 3.6 Å, 0.32 eV higher, and with a net moment of 3.0 μB in the cell against the lowest's 1.0. The start on 1 V at 3.0 Å, 1 V at 3.6 Å and 1 V at 4.6 Å ended with them on 1 V at 3.0 Å, 1 V at 3.6 Å and 1 V at 5.5 Å, 0.07 eV higher. The start on 1 V at 3.0 Å and 2 V at 4.6 Å ended with them on 1 V at 3.0 Å, 1 V at 4.6 Å and 1 V at 5.5 Å, 0.05 eV higher. No start put a lone hole on a single anion. Other placements may be lower.", "A learned potential (PET-OMat) gave DFT its first guess, and found no other low minimum by pushing the atoms around this vacancy. Three further starting structures for DFT had a new bond or two between the vacancy's anions. Those gave no clearly lower form."]}, "run_times": {"this_property": ["The learned potential PET-OMat, relaxations of a supercell with a vacancy (89 atoms, 1 defect position): 2.0 min on 16 vCPUs (AMD EPYC).", "r²SCAN+U relaxation in a fixed cell, 16 runs (12 k-points, spin-polarised): from 3.9 min (90 atoms, 6 steps) to 32 min (89 atoms, 40 steps) on 16 vCPUs (AMD EPYC), summing to 4.1 h.", "r²SCAN+U single point (18 atoms, 60 k-points, spin-polarised): 36 s on 4 vCPUs (AMD EPYC).", "r²SCAN+U single point, 2 runs (spin-polarised): 38 s (18 atoms, 240 k-points) and 5.3 min (89 atoms, 48 k-points) on 16 vCPUs (AMD EPYC).", "Together these used 68 vCPU-hours.", "Its runs, timed or not, include those on the perfect crystal, but not any shared ones behind its element's energy."]}}